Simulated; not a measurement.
{"formula": "CuPdS4", "space_group": "P-1", "property": "electronic permittivity and Born charges", "method": {"name": "HSE06 perturbation theory, with the ions held, on the structure from r²SCAN+rVV10, in its magnetic order", "program": "dft", "known_error": "In our tests of HSE06 on 15 magnetic insulators, beside four in which it gave no value or didn't finish, the electronic permittivity was typically 6% from the measured one, and no crystal's mean error was much over 10%, except in two compounds of Eu, whose values were 20 and 51% too high, but no tested crystal was made of layers or chains."}, "notes": ["HSE06, or a U, can also open a gap in a crystal that is really a metal, and an insulator's response then doesn't apply to it.", "The structure's stability wasn't tested in HSE06."], "caution": "Some of these results are doubtful; see the notes after them.", "values": {"electronic_permittivity": null, "refractive_index": null, "principal_refractive_indices": null, "birefringence": null, "reflectance_below_the_gap": null, "electronic_polarisability_Å3_per_formula_unit": null, "electronic_permittivity_tensor": null, "born_charges_e": null}, "structure": {"cell": {"a": 5.522, "b": 7.12, "c": 7.411, "alpha": 100.74, "beta": 109.47, "gamma": 111.54}, "sites": [["Cu", "2i", 0.5, 0.2498, 0.7487], ["Pd", "1a", 0, 0, 0], ["Pd", "1g", 0, 0.5, 0.5], ["S", "2i", 0.0514, 0.5944, 0.2302], ["S", "2i", 0.2046, 0.2689, 0.8889], ["S", "2i", 0.3248, 0.3671, 0.4882], ["S", "2i", 0.4587, 0.0188, 0.128]], "relaxed_in": "r²SCAN+rVV10", "starting_structure": "a calculated one from the Alexandria database"}, "ground_state": {"method": "r²SCAN+rVV10", "program": "dft", "energy_above_hull_meV_per_atom": 111, "magnetic_order": "antiferromagnetic", "kind_of_order_is_decided_in_this_method": false}, "notes_on_the_results": {"notes": ["The numbers that follow are only as calculated, and are too unsure to count as results. The response to a field didn't converge with the k-points of our usual mesh, and a run on a finer one gave no result.", "Electronic permittivity ε∞, with the ions held: principal values of 4.79, 15.36 and 17.50, with a mean of 12.55. Well below the gap and above the vibrations, the mean gives a refractive index of 3.542, and the birefringence is 1.996. Light that passes straight through the layers has indices of 3.917 and 4.182, which differ by 0.265.", "Born charges in e, as means over directions, with their range over an element's sites: Cu +1.05, Pd −0.21 to −0.08, S −0.46 to +0.03.", "The crystal has no gap in r²SCAN+rVV10, and a separate run found one of 0.47 eV in HSE06.", "Where the gap without exact exchange is narrow or closed, as it is here, HSE06's electronic permittivity can be far off.", "The remaining notes are on the crystal's structure and ground state.", "The crystal's relaxation began in space group C2/c with 12 atoms in the primitive cell, and didn't keep that symmetry.", "The magnetic order is undecided, since the lowest states are too close to rank with confidence. DFT often gives a metal weak moments that the real one lacks, so this one's may not be real.", "In the search of magnetic orders, one start lost its moments as it relaxed, and ended about 41 meV per atom below the ground state that is given, in another structure. So the crystal has a lower form.", "The ground state's bands, in r²SCAN+rVV10, touch or overlap only slightly, and that functional can close a real gap."]}, "run_times": {"this_property": ["HSE06 single point (24 atoms, 24 k-points, spin-polarised): 81 s on 16 vCPUs (AMD EPYC).", "HSE06 DFPT permittivity and Born charges with their ground state (24 atoms, 24 k-points, spin-polarised): 2.0 h on 32 vCPUs (Intel Xeon).", "PBEsol+U single point, 3 runs: from 20 s (12 atoms, 441 k-points) to 28 s (24 atoms, 216 k-points) on 16 vCPUs (Intel Xeon), summing to 69 s.", "PBEsol+U single point with band energies (12 atoms, 441 k-points, bands at 535 k-points): 36 s on 16 vCPUs (Intel Xeon).", "HSE06 DFPT permittivity and Born charges with their ground state, unfinished (24 atoms, 80 k-points, spin-polarised): 20 h on 32 vCPUs (Intel Xeon).", "Together these used 706 vCPU-hours."]}}